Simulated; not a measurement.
{"formula": "Cu2AuPSe4", "space_group": "I-42m", "property": "effective masses", "method": {"name": "r²SCAN without spin–orbit coupling or phonons, as the bare bands' conductivity masses, averaged over each edge's carriers at 300 K", "program": "The DFT code and BoltzTraP2 26.3.1", "known_error": "Our tests don't cover masses that fail their checks, or that are from a gap under 0.1 eV."}, "notes": ["Carrier masses, by BoltzTraP2 on the DFT code's bands in r²SCAN without spin–orbit coupling, whose gap is 0.08 eV. They are averaged over the carriers in all of a band edge's valleys at 300 K, with one relaxation time. The figures in these notes are only a guide, and aren't given as values.", "The remaining notes are on the crystal's structure and ground state.", "The ground state's two gaps alone don't show whether spin–orbit coupling has inverted the bands.", "r²SCAN puts Cu's and Ag's filled d levels too high, so such a compound's gap is typically 0.6 to 1.1 eV too narrow, and can close."], "caution": "Some of these results are doubtful; see the notes after them.", "structure": {"cell": {"a": 5.71, "c": 10.594}, "sites": [["Cu", "4d", 0, 0.5, 0.25], ["Au", "2a", 0, 0, 0], ["P", "2b", 0, 0, 0.5], ["Se", "8i", 0.2255, 0.2255, 0.3706]], "relaxed_in": "r²SCAN", "starting_structure": "a calculated one from the Alexandria database"}, "values": {"electron_mass_mₑ": null, "hole_mass_mₑ": null}, "ground_state": {"method": "r²SCAN", "program": "dft", "energy_above_hull_meV_per_atom": 58, "magnetic_order": "none"}, "notes_on_the_results": {"notes": ["Electrons, whose edge lies at Γ: 0.067 mₑ in the ab plane and 0.037 along c, with a harmonic mean of 0.053. Their density-of-states mass, with all bands and valleys, is 0.043 mₑ. At the edge's own wavevector, the next band lies 1.32 eV higher. Among the states within 0.1 eV of the edge, that vertical distance falls to about 1.23 eV.", "Holes, whose edge lies at Γ: 0.47 mₑ in the ab plane and 0.25 along c, with a harmonic mean of 0.36. Their density-of-states mass, with all bands and valleys, is 0.49 mₑ. At the edge's own wavevector, the next band lies 0.17 eV lower. Among the states within 0.1 eV of the edge, that vertical distance falls to about 0.08 eV.", "With a gap under 0.1 eV the masses are unsure, since a slight error in the levels could close it, or change a light mass greatly."]}, "run_times": {"this_property": ["r²SCAN single point with band energies (8 atoms, 245 k-points, bands at 38 k-points): 16 s on 4 vCPUs (AMD EPYC).", "r²SCAN single point with band energies, 5 runs (8 atoms, 245 k-points): from 15 s to 22 s (both of those: bands at 320 k-points) on 16 vCPUs (AMD EPYC), summing to 1.7 min.", "BoltzTraP2, band interpolation and Boltzmann transport (8 atoms, 4 bands, 704 irreducible k-points): 29 s on 4 vCPUs (AMD EPYC).", "Together these used 30 vCPU-minutes."]}}